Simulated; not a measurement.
{"formula": "RbI", "space_group": "Fm-3m", "property": "sound speeds, the Debye temperature, and rough estimates of the thermal conductivity", "method": {"name": "Christoffel's equation for sound, starting from the crystal as relaxed in r²SCAN+D3", "program": "dft", "run_in": "r²SCAN+D3", "by_quantity": ["Debye temperature, longitudinal speed of sound, transverse speed of sound: r²SCAN+D3, from the elastic constants"], "in_general": "The elastic constants, from strained cells in the ground state's own method, give the speeds and the Debye temperature. Cahill's model gives the conductivity of a glass, and Slack's formula a rough one for the crystal, with no scattering calculated and the anharmonicity guessed from Poisson's ratio. In our test on 51 measured crystals, with r²SCAN's elastic constants, Slack's was typically off by a factor of 2.6, either way. The ground state's own program gives the stresses. Our own scripts fit the elastic constants to them, and apply the published formulas."}, "values": {"longitudinal_sound_speed_of_a_polycrystal_in_km/s": 2.36, "shear_sound_speed_of_a_polycrystal_in_km/s": 1.28, "Debye_mean_of_the_sound_speeds_in_km/s": 1.32, "highest_sound_speed_in_any_direction_in_km/s": 2.97, "lowest_sound_speed_in_any_direction_in_km/s": 0.89, "acoustic_impedance_of_a_polycrystal_in_MRayl": 8.5, "Debye_temperature_from_the_elastic_constants_in_K": 107, "least_lattice_thermal_conductivity_at_300_K_by_Cahill's_model_in_W/(m_K)": 0.2, "lattice_thermal_conductivity_at_300_K_by_Slack's_formula_in_W/(m_K)": 1.0}, "structure": {"cell": {"a": 7.327}, "sites": [["Rb", "4a", 0, 0, 0], ["I", "4b", 0.5, 0.5, 0.5]], "relaxed_in": "r²SCAN+D3", "starting_structure": "a measured one from the Crystallography Open Database"}, "notes_on_the_results": {"notes": ["Sound, from the elastic constants by the DFT code's r²SCAN+D3: in a polycrystal 2.36 km/s lengthwise and 1.28 in shear, from a bulk modulus of 12.1 GPa, a shear modulus of 5.8 GPa and a density of 3.59 g/cm³. Its acoustic impedance is 8.5 MRayl.", "The three waves' speeds in km/s are 2.97, 0.89 and 0.89 along a. Over all directions they range from 0.89 to 2.97.", "Debye temperature: 107 K, from a mean speed of 1.32 km/s, which is over the single crystal's directions and weights the slowest waves most.", "Cahill's model gives 0.20 W/(m K) at 300 K for the conductivity that its lattice would have as a glass, which is roughly the least that it could have.", "Slack's formula gives 1 W/(m K) at 300 K, for 2 atoms in the primitive cell and a Grüneisen parameter of 1.73, which is only guessed from Poisson's ratio, 0.29. No scattering of phonons was calculated."]}, "run_times": {"this_calculation": ["r²SCAN+D3 relaxation in a fixed cell for the elastic constants, 2 runs (2 atoms, 6×6×6 k-mesh, 1 step): 10 s each on 4 vCPUs (Intel Xeon)."]}}